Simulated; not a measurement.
{"formula": "FeCo", "space_group": "Cmmm", "property": "relaxed structure and formation energy", "method": {"name": "r²SCAN", "program": "dft", "known_error": "On magnetic metals in our tests, it missed measured formation enthalpies by 0.08 eV per atom and volumes by 2% on average. Its competing phases and elements may have used any of our builds. Put on one zero, their energies agreed within 0.13 meV per atom in nine of ten, but about one magnetic run in fifty ended in another state."}, "notes": ["A learned potential took the relaxation's first steps, and DFT finished it. No distortion of lower symmetry was looked for, except any that an order of spins or orbitals brings, so the crystal may be unstable against one.", "The hull is built from a list of measured and predicted phases of these elements, in the same method. Most of those were relaxed by a learned potential and then loosely by DFT, which in a few left the potential's cell as it was.", "In our tests the cohesive energies of 22 transition metals missed by 0.4 eV per atom on average, and a compound carries its elements' errors in proportion.", "The states at the Fermi level are averaged over about 0.1 eV.", "A label such as Fe1 counts that element's sites, in the structure's order.", "The formation energy is relative to ferromagnetic bcc Fe and ferromagnetic fcc Co (lower in r²SCAN than its usual form).", "r²SCAN puts the magnetic metals Cr, Fe and Co too low in energy beside many of their compounds, so one that has been made can seem unstable, most of all where that element is among its competing phases. In our tests, the formation energies of CoSb, Co₂P, Zr₂Co, HfCo₂, FeGe, FeSi and Cr₃Si lay about 0.1 to 0.2 eV per atom above measured ones, but those of Pt's alloys with Cr or Fe (CrPt₃, FePt, FePt₃ and Fe₃Pt) lay about as far below.", "r²SCAN can give a metal moments that are too large, or that the real one lacks, and can choose the wrong order."], "values": {"formation_energy_eV_per_atom": -0.151, "energy_above_hull_meV_per_atom": 68, "cohesive_energy_eV_per_atom": 4.85, "band_gap_eV": 0.0, "states_at_fermi_level_per_eV_per_atom": 0.48, "unenhanced_sommerfeld_coefficient_mJ_per_K2_per_mol_of_atoms": 1.14, "density_g_per_cm3": 8.38, "volume_Å3_per_atom": 11.37, "magnetic_order": "ferromagnetic", "kind_of_order_is_decided_in_this_method": true, "net_moment_μB_per_formula_unit": 4.7, "dimensions_of_bonding": 3, "is_polar": false, "nearest_neighbours_Å": {"Co–Co": 2.45, "Fe–Co": 2.45}, "neighbours": {"Fe1": "8 Co (4 at 2.45 and 4 at 2.83 Å) and 6 Fe (4 at 2.47 and 2 at 2.83 Å)", "Fe2": "8 Co (6 at 2.45 and 2 at 2.85 Å) and 6 Fe (2 at 2.47, 2 at 2.80 and 2 at 2.83 Å)", "Co1": "6 Co (4 at 2.45 and 2 at 2.83 Å) and 8 Fe (4 at 2.45 and 4 at 2.85 Å)", "Co2": "8 Fe (6 at 2.45 and 2 at 2.83 Å) and 6 Co (2 at 2.45, 2 at 2.83 and 2 at 2.85 Å)"}, "lowest_mixture_of_other_formulas": [{"formula": "Fe9Co7", "space_group": "Pm-3m", "share_of_atoms": 0.533, "formation_energy_eV_per_atom": -0.205, "structure_is_from": "the Materials Project"}, {"formula": "Fe3Co4", "space_group": "I4/mmm", "share_of_atoms": 0.467, "formation_energy_eV_per_atom": -0.189, "structure_is_from": "Alexandria"}], "energy_above_that_mixture_meV_per_atom": 47}, "measured": ["Measured on FeCo (phase not stated): band gap 0 eV (metallic, no gap).", "Measured on FeCo (phase not stated): density 8031 kg/m³.", "Measured on CoFe (wairauite, Pm-3m): density 8.2 g/cm³.", "Measured on FeCo (phase not stated): density 8031 kg/m³, or 8.031 g/cm³.", "Measured on Fe0.5Co0.5 (Pm-3m): saturation moment per atom 2.42 μB (magnetization).", "Measured on CoFe (CsCl type (B2), Pm-3m): saturation moment per atom 2.35 μB (atomically ordered).", "Measured on FeCo (CuZn type, Pm-3m): saturation moment per atom 2.35 μB (0 K, ordered state).", "Measured on FeCo (Pm-3m): volume 11.66 Å³/atom (diffraction)."], "structure": {"cell": {"a": 4.004, "b": 12.051, "c": 2.828}, "sites": [["Fe", "2a", 0, 0, 0], ["Fe", "4j", 0, 0.1685, 0.5], ["Co", "2c", 0.5, 0, 0.5], ["Co", "4i", 0, 0.3342, 0]], "relaxed_in": "r²SCAN", "before_relaxation": {"source": "a calculated one from the Alexandria database", "space_group": "Cmmm", "cell": {"a": 3.999, "b": 12.104, "c": 2.833}, "sites": [["Fe", "2a", 0, 0, 0], ["Fe", "4j", 0, 0.1662, 0.5], ["Co", "2c", 0.5, 0, 0.5], ["Co", "4i", 0, 0.332, 0]]}}, "notes_on_the_results": {"notes": ["The crystal lies 68 meV per atom above another structure of this formula, a measured one (COD 9004229) in space group Pm-3m. That structure has a formation energy of −0.219 eV per atom and 11.4 Å³ per atom, and is listed with 2 atoms in its primitive cell. On its own mesh of k-points, that structure's gap is zero in r²SCAN."]}, "run_times": {"relaxation_and_ground_state": ["The learned potential PET-OMat, first guess at the structure, which DFT may not use (6 atoms): 12 s on 4 vCPUs (AMD EPYC).", "r²SCAN single point, 30 runs: from 6 s (6 atoms, 120 k-points, spin-polarised) to 49 s (6 atoms, 1,152 k-points, spin-polarised) on 4 vCPUs, summing to 14 min.", "r²SCAN single point, 5 runs (12 atoms, spin-polarised): from 12 s to 19 s (both of those: 240 k-points, light settings) on 16 vCPUs (Intel Xeon), summing to 74 s.", "r²SCAN relaxation, 4 runs (spin-polarised): from 13 s (6 atoms, 560 k-points, 6 steps) to 58 s (12 atoms, 300 k-points, 8 steps) on 16 vCPUs (Intel Xeon), summing to 2.1 min.", "r²SCAN single point with band energies (6 atoms, 1,152 k-points, bands at 472 k-points, spin-polarised): 10 s on 16 vCPUs (AMD EPYC).", "Together these used 1.9 vCPU-hours."]}}